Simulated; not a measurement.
{"formula": "AgMgAlF6", "space_group": "P-31c", "property": "orbital make-up of the electronic states", "method": {"name": "r²SCAN, with Löwdin's projections of the states", "program": "our DFT code", "known_error": "In our tests on 61 crystals, our DFT code and VASP agreed within 0.05 eV on a centre and 1 point on a share nine times in ten, but another choice of orbitals often changes a share by 10 to 60% of itself, and typically moves a centre by 0.1 eV, or by 0.3 for an early metal's d and 0.7 for a metal's p."}, "notes": ["Our DFT code projects the states on free atoms' orbitals, made orthogonal by Löwdin's method, and our own script averages over energy, so counts and shares are approximate.", "A shell's centre is the mean energy of the middle 80% of its filled states, over all its element's atoms, and its marks are the means around their 10% and 90% points. Its count includes its share of the bonds, so a formally empty shell has one too.", "What a shell has below the lowest energy that is counted, as in the 2s bands of N, O and F, is left out, so its count can be short.", "Energies are from the valence-band top, and states are counted down to −12 eV. A shell may have gaps between its marks, so its centre is a mean and needn't be a level. Weight in a distant band can pull a mark far out, and the centre too.", "The shares of the highest filled and the lowest empty state are means over any states that are degenerate with them. Those within 0.3 eV can differ, since a flatter band nearby can outweigh that state.", "The remaining notes are on the crystal's structure and ground state.", "r²SCAN puts Cu's and Ag's filled d levels too high, so such a compound's gap is typically 1 to 2 eV too narrow, and can close."], "caution": "Some of these results are doubtful; see the notes after them.", "values": {"filled_shells": {"Ag 4d": {"electrons_per_atom": 10.0, "centre_eV": -0.53, "lower_mark_eV": -1.5, "upper_mark_eV": -0.1}, "Al 3p": {"electrons_per_atom": 0.5, "centre_eV": -5.69, "lower_mark_eV": -6.0, "upper_mark_eV": -4.5}, "F 2p": {"electrons_per_atom": 5.7, "centre_eV": -4.45, "lower_mark_eV": -6.1, "upper_mark_eV": -3.3}}, "shares_within_0.3_eV_of_the_valence_band_top_percent": {"Ag 4d": 88, "F 2p": 11, "the rest": 1}, "shares_within_0.3_eV_of_the_conduction_band_bottom_percent": {"F 2p": 2, "Al 3p": 1, "the rest": 96}, "shares_of_the_highest_filled_state_percent": {"Ag 4d": 85, "F 2p": 15, "the rest": 1}, "shares_of_the_lowest_empty_state_percent": {"F 2p": 1, "the rest": 99}}, "structure": {"cell": {"a": 5.102, "c": 10.316}, "sites": [["Ag", "2b", 0, 0, 0], ["Mg", "2c", "1/3", "2/3", 0.25], ["Al", "2d", "2/3", "1/3", 0.25], ["F", "12i", 0.0253, 0.3874, 0.6517]], "relaxed_in": "r²SCAN", "starting_structure": "a calculated one from the Alexandria database"}, "ground_state": {"method": "r²SCAN", "program": "our DFT code", "energy_above_hull_meV_per_atom": 39, "magnetic_order": "none"}, "notes_on_the_results": {"notes": ["The rest of the states lies in shells that aren't named, such as most elements' outer s, or in no orbital, as between the atoms. At the conduction-band bottom it is so large that the named shells are a poor description. Most metals' empty p shells aren't projected on, so their neighbours' counts and shares take in part of that weight."]}, "run_times": {"this_property": ["Our DFT code, r²SCAN single point with density of states (18 atoms, 108 k-points, 1,014-point k-mesh for the density of states): 14 s on 16 vCPUs (AMD EPYC)."]}}